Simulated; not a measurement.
{"formula": "Cs2KAg2F7", "space_group": "I4/mmm", "property": "plasma frequency and Fermi velocity", "method": {"name": "r²SCAN", "program": "The DFT code and BoltzTraP2 26.3.1", "known_error": "In our tests on 28 metals, its plasma frequencies missed the measured ones by 13% in the median and were mostly too high, most of all in the magnets Fe and FeSn, at 1.7 and 2.6 times the measured."}, "notes": ["BoltzTraP2 interpolated the bands from 244 irreducible k-points. The sums over the Fermi surface are at 300 K, without spin–orbit coupling. The plasma frequency is Drude's, unscreened. All electrons are taken to have one mean free path λ, which isn't calculated. Correlations that make electrons heavier are left out."], "caution": "Some of these results are doubtful; see the notes after them.", "values": {"plasma_frequency_eV": 2.27, "rms_fermi_velocity_1e5_m_per_s": 4.14, "resistivity_times_mean_free_path_1e-16_ohm_m2": 40.2, "lowest_plasma_frequency_eV": 0.05, "highest_plasma_frequency_eV": 2.78, "resistivity_times_mean_free_path_along_best_axis_1e-16_ohm_m2": 26.8, "resistivity_times_mean_free_path_along_worst_axis_1e-16_ohm_m2": null}, "structure": {"cell": {"a": 4.4, "c": 22.989}, "sites": [["Cs", "4e", 0, 0, 0.182], ["K", "2a", 0, 0, 0], ["Ag", "4e", 0, 0, 0.4081], ["F", "2b", 0, 0, 0.5], ["F", "4e", 0, 0, 0.3127], ["F", "8g", 0, 0.5, 0.087]], "relaxed_in": "r²SCAN", "starting_structure": "a calculated one from the Alexandria database"}, "ground_state": {"method": "r²SCAN", "program": "dft", "energy_above_hull_meV_per_atom": 26, "magnetic_order": "none"}, "notes_on_the_results": {"notes": ["The plasma frequency is 2.78 eV in the ab plane and 0.05 along c, with a root mean square of 2.27. On their own k-mesh, these sums have 0.21 states per eV and atom at the Fermi level.", "The resistivity times λ is 26.8 × 10⁻¹⁶ Ω m² in the ab plane and 60000 along c, with a harmonic mean of 40.2. A product of over 999 isn't given as a value, since it is only rough, and the k-mesh's noise can make it far too low.", "A plasma frequency under 0.2 eV may be mostly the k-mesh's noise.", "The remaining notes are on the crystal's structure and ground state.", "By the formula's charges, there are holes on its Ag or its anions, which r²SCAN may spread too far. So the real crystal may have moments or a gap, as most other salts with such holes do in our calculations."]}, "run_times": {"this_property": ["r²SCAN single point with band energies (12 atoms, 243 k-points, bands at 45 k-points): 21 s on 4 vCPUs (Intel Xeon).", "r²SCAN single point with band energies, 4 runs (12 atoms, 243 k-points): from 8 s (bands at 244 k-points) to 14 s (bands at 320 k-points) on 16 vCPUs, summing to 40 s.", "BoltzTraP2, band interpolation and Boltzmann transport, 3 runs (12 atoms, 3 bands): from 2 s (45 irreducible k-points) to 3 s (108 irreducible k-points) on 4 vCPUs (AMD EPYC), summing to 7 s.", "Together these used 13 vCPU-minutes."]}}